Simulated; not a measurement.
{"formula": "Ca2ZnWN4", "space_group": "Pmn2_1", "property": "band gap", "method": {"name": "HSE06, without phonons or spin–orbit coupling, but for the values that name the coupling", "program": "dft", "known_error": "In our tests on 150 semiconductors to which it gave 1 to 4 eV, HSE06 missed the measured gap by 0.3 eV on average, and was up to about 1 eV too narrow in ionic ones."}, "notes": ["HSE06's band edges were sought on its k-mesh, at points where the ground state's bands lie at or near their edges, and where its own levels pointed to a narrower gap. So a place that symmetry doesn't fix is usually taken from those bands, and is only rough.", "The change that spin–orbit coupling makes to the gap is from HSE06 made self-consistent with it.", "Coordinates of k are in the reciprocal axes of the conventional cell."], "caution": "The crystal's structure or ground state is in some doubt; see the notes after the results.", "structure": {"cell": {"a": 6.98, "b": 6.327, "c": 5.475}, "sites": [["Ca", "4b", 0.2477, 0.1827, 0], ["Zn", "2a", 0, 0.3376, 0.4849], ["W", "2a", 0, 0.6608, 0.9805], ["N", "2a", 0, 0.3963, 0.1231], ["N", "2a", 0, 0.6231, 0.6468], ["N", "4b", 0.2292, 0.8104, 0.0544]], "relaxed_in": "r²SCAN", "starting_structure": "a calculated one from the Alexandria database"}, "values": {"band_gap_eV": 3.39, "gap_type": "indirect", "valence_top_at": "zone-boundary point k = (0.5, 0.5, 0)", "conduction_bottom_at": "near k = (0, 0.12, 0)", "least_direct_gap_eV": 3.51, "least_direct_gap_at": "near k = (0, 0.13, 0)", "band_gap_with_spin_orbit_eV": 3.38, "least_direct_gap_with_spin_orbit_eV": 3.5}, "ground_state": {"method": "r²SCAN", "program": "dft", "energy_above_hull_meV_per_atom": 58, "band_gap_eV": 2.65, "band_gap_with_spin_orbit_eV": 2.64, "magnetic_order": "none"}, "notes_on_the_results": {"notes": ["The remaining notes are on the crystal's structure and ground state.", "The crystal lies 58 meV per atom above another structure of this formula, one from our own calculations in space group P2_1/m."]}, "run_times": {"this_property": ["HSE06 single point with band energies, 2 runs (16 atoms): 36 s (3×3×3 k-mesh, bands at 3 k-points) and 45 s (54 k-points, bands at 8 k-points) on 16 vCPUs (AMD EPYC).", "HSE06+SOC single point with band energies (16 atoms, 3×3×3 k-mesh, bands at 3 k-points): 3.2 min on 16 vCPUs (AMD EPYC).", "Together these used 73 vCPU-minutes."]}}